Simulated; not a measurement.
{"material": "amorphous La₀.₉B₀.₁O₁.₅ on 4H-SiC", "family": "amorphous insulators on GaN and silicon carbide", "design": {"channel": "4H-SiC", "host": "La", "guest": "B", "share": 0.1, "nitrogen": 0}, "what": "one cell of amorphous La₀.₉B₀.₁O₁.₅", "formula": "La34B4O57", "method": "Quenched from the melt with the learned potential PET-MAD, which also gave the vibrations, and relaxed with its cell in r²SCAN (our DFT code). The gap with vibrations is from one snapshot, so its difference from the gap at rest is noisy. A gap is at Γ. It passes over one filled level for every 20 anions, and up to as many empty ones that are spread over fewer than ten atoms. The optical permittivity is from r²SCAN in VASP.", "check_against_measurements": {"summary": "Barriers for holes were compared with 18 photoemission values from three groups, mostly of simple oxides on GaN. A change of insulator within one group's values was 0.63 eV off, against 1.03 eV for predicting no change, but among the metal oxides alone it was hardly better than predicting no change. Barriers for electrons failed the same check (1.6 eV off, no better than no change), and oxynitrides, the interface's own dipole and the other properties are unchecked.", "properties": {"barrier for holes": {"bar": "missed, with an error in a change of 0.63 eV, where 0.5 was allowed and predicting no change gives 1.03", "least_change_taken_as_resolved": "0.65 eV"}}, "failed": {"barrier for electrons": "an error in a change of 1.63 eV, against a bar of 0.50 and 1.60 for predicting no change"}}, "known_limit": "Against 12 measured cases on GaN and SiC, ten of this method's conduction edges were within about 0.8 eV, as often high as low. MgO's was about 3 eV too low, and that of an oxide of Al and Ti 1.5 eV too high. So a change in the barrier for electrons between insulators was no better than predicting none.", "caveats": ["By our own rule, a cell is partly crystallised if its cations' strongest Bragg peak is over half a perfect crystal's. Glassy ones have 0.15 to 0.4 of it, and some lie between.", "The hybrid's gaps of these glasses can miss those of real films by about 2 eV either way. Silica's is 9.9 eV against a measured 8.9 (Afanas'ev and Stesmans, 2000), and MgO's barriers on GaN are 2.3 eV for holes and 0.1 for electrons, against a measured 1.2 and 2.8 (Supardan and colleagues, 2019)."], "quench_ps": 13.8, "partly_crystallised": false, "density_g_cm3": 5.737, "optical_permittivity_zz": 3.947, "gap_ev": {"r2scan": 3.665, "hse06": 4.674, "dielectric_dependent_pbe0": 5.445, "dielectric_dependent_pbe0_with_vibrations": 5.141}, "cations": {"B": {"anions_around": 3.0, "median_bond_angstrom": 1.389}, "La": {"anions_around": 6.559, "median_bond_angstrom": 2.47}}, "largest_force_left_ev_angstrom": 0.046, "structure_from_learned_potential": {"lattice_angstrom": [[11.846, 0.0, 0.0], [0.0, 11.846, 0.0], [0.0, 0.0, 11.846]], "sites_fractional": [["La", 0.1517, 0.7875, 0.553], ["La", 0.8585, 0.3614, 0.6994], ["O", 0.862, 0.1683, 0.6399], ["B", 0.5115, 0.5233, 0.2323], ["O", 0.8019, 0.53, 0.3208], ["O", 0.7241, 0.131, 0.0562], ["O", 0.9584, 0.7695, 0.2789], ["La", 0.9267, 0.0713, 0.059], ["O", 0.3524, 0.8151, 0.6115], ["La", 0.1995, 0.1814, 0.9204], ["O", 0.2876, 0.1025, 0.0896], ["O", 0.5577, 0.9147, 0.0625], ["La", 0.1335, 0.6601, 0.2642], ["O", 0.9653, 0.5915, 0.9309], ["O", 0.7886, 0.7596, 0.7889], ["O", 0.0537, 0.6197, 0.4427], ["O", 0.4043, 0.0821, 0.5767], ["O", 0.0792, 0.0176, 0.9288], ["O", 0.5736, 0.9195, 0.4005], ["La", 0.2173, 0.1411, 0.5276], ["B", 0.6679, 0.8629, 0.441], ["O", 0.0024, 0.2649, 0.8252], ["La", 0.0502, 0.4254, 0.4563], ["O", 0.8063, 0.3758, 0.9001], ["La", 0.6859, 0.9695, 0.2106], ["O", 0.376, 0.268, 0.8657], ["La", 0.3619, 0.6771, 0.7531], ["O", 0.5004, 0.3351, 0.5119], ["O", 0.6553, 0.342, 0.7081], ["La", 0.8982, 0.7181, 0.0844], ["B", 0.8538, 0.4966, 0.2223], ["La", 0.5042, 0.7335, 0.0155], ["La", 0.388, 0.4192, 0.9837], ["La", 0.8633, 0.1759, 0.4438], ["O", 0.6858, 0.2425, 0.388], ["O", 0.5771, 0.0533, 0.8473], ["O", 0.5477, 0.1144, 0.2219], ["La", 0.9873, 0.0704, 0.7456], ["O", 0.8371, 0.0494, 0.8672], ["O", 0.0552, 0.2284, 0.082], ["O", 0.517, 0.5449, 0.1177], ["La", 0.4735, 0.3879, 0.7031], ["La", 0.6664, 0.2696, 0.1831], ["La", 0.4307, 0.9739, 0.7372], ["O", 0.1721, 0.1611, 0.714], ["O", 0.7016, 0.6926, 0.0198], ["O", 0.9587, 0.5358, 0.1893], ["La", 0.86, 0.6941, 0.4448], ["O", 0.4762, 0.5878, 0.5944], ["O", 0.5533, 0.4236, 0.2786], ["O", 0.4565, 0.5941, 0.307], ["O", 0.3324, 0.005, 0.8956], ["O", 0.1823, 0.4499, 0.2901], ["La", 0.9472, 0.656, 0.7317], ["La", 0.3633, 0.4044, 0.3986], ["La", 0.4418, 0.7418, 0.4485], ["O", 0.5329, 0.8011, 0.8144], ["O", 0.5382, 0.5509, 0.8526], ["O", 0.8257, 0.8992, 0.0764], ["O", 0.057, 0.2147, 0.3999], ["O", 0.773, 0.8886, 0.3986], ["La", 0.6799, 0.4991, 0.9787], ["La", 0.9895, 0.9495, 0.3366], ["La", 0.6422, 0.6682, 0.6972], ["La", 0.2068, 0.9148, 0.0313], ["La", 0.1803, 0.189, 0.2286], ["O", 0.2427, 0.543, 0.1217], ["O", 0.8003, 0.4247, 0.1457], ["O", 0.957, 0.7852, 0.5841], ["O", 0.8528, 0.077, 0.2603], ["O", 0.6527, 0.7693, 0.5093], ["O", 0.1651, 0.4057, 0.9402], ["O", 0.7886, 0.5686, 0.609], ["O", 0.2581, 0.7552, 0.3839], ["La", 0.4725, 0.0962, 0.0224], ["La", 0.9755, 0.3892, 0.0031], ["B", 0.2401, 0.4483, 0.1871], ["La", 0.1665, 0.3729, 0.7369], ["O", 0.1061, 0.9759, 0.4998], ["O", 0.5721, 0.3162, 0.0072], ["O", 0.8628, 0.3611, 0.492], ["O", 0.1515, 0.6959, 0.7459], ["O", 0.3337, 0.2099, 0.3712], ["O", 0.2275, 0.3648, 0.5418], ["La", 0.71, 0.8976, 0.903], ["La", 0.5095, 0.1374, 0.4245], ["O", 0.0983, 0.7483, 0.0754], ["La", 0.1629, 0.6144, 0.9431], ["O", 0.3171, 0.4946, 0.7947], ["La", 0.7018, 0.2012, 0.8667], ["La", 0.6769, 0.426, 0.4604], ["O", 0.3205, 0.7382, 0.9503], ["O", 0.0204, 0.4679, 0.6572], ["O", 0.3036, 0.355, 0.1633], ["O", 0.0909, 0.0007, 0.1872]]}, "structure_after_r2scan": {"lattice_angstrom": [[11.927, 0.207, -0.133], [0.207, 11.858, -0.606], [-0.133, -0.606, 11.656]], "sites_fractional": [["La", 0.1314, 0.8052, 0.5728], ["La", 0.8669, 0.3625, 0.7092], ["O", 0.8445, 0.17, 0.6483], ["B", 0.4947, 0.5357, 0.2542], ["O", 0.8358, 0.5271, 0.3449], ["O", 0.7424, 0.1371, 0.0509], ["O", 0.9423, 0.7719, 0.2842], ["La", 0.9382, 0.0648, 0.05], ["O", 0.3346, 0.7998, 0.6064], ["La", 0.2006, 0.1737, 0.9062], ["O", 0.2959, 0.104, 0.0749], ["O", 0.5762, 0.9173, 0.037], ["La", 0.1174, 0.6564, 0.2741], ["O", 0.9792, 0.5812, 0.9256], ["O", 0.7796, 0.7139, 0.827], ["O", 0.0516, 0.6417, 0.4691], ["O", 0.3944, 0.021, 0.5235], ["O", 0.083, 0.01, 0.9036], ["O", 0.5523, 0.9055, 0.3475], ["La", 0.2159, 0.137, 0.5116], ["B", 0.6372, 0.8656, 0.4208], ["O", 0.0104, 0.2681, 0.8186], ["La", 0.0413, 0.4333, 0.4618], ["O", 0.801, 0.3704, 0.9045], ["La", 0.7018, 0.9633, 0.2009], ["O", 0.3761, 0.2568, 0.8699], ["La", 0.3535, 0.6715, 0.7503], ["O", 0.5024, 0.3083, 0.5239], ["O", 0.6717, 0.4238, 0.6777], ["La", 0.8941, 0.7142, 0.0745], ["B", 0.8647, 0.4951, 0.2335], ["La", 0.5161, 0.7315, 0.0125], ["La", 0.3857, 0.4162, 0.9945], ["La", 0.8749, 0.1608, 0.4421], ["O", 0.6969, 0.2329, 0.3831], ["O", 0.5822, 0.0533, 0.8261], ["O", 0.5562, 0.1146, 0.2076], ["La", 0.985, 0.0564, 0.7202], ["O", 0.8429, 0.0381, 0.8518], ["O", 0.0546, 0.2281, 0.074], ["O", 0.505, 0.5514, 0.139], ["La", 0.4866, 0.3878, 0.7128], ["La", 0.6644, 0.2717, 0.1878], ["La", 0.437, 0.9609, 0.7141], ["O", 0.182, 0.156, 0.6994], ["O", 0.7021, 0.6808, 0.078], ["O", 0.9578, 0.5368, 0.1835], ["La", 0.8485, 0.7241, 0.4554], ["O", 0.4577, 0.5424, 0.6097], ["O", 0.5517, 0.4442, 0.3013], ["O", 0.4236, 0.6028, 0.3277], ["O", 0.3363, 0.9906, 0.8717], ["O", 0.1843, 0.4527, 0.304], ["La", 0.9504, 0.6582, 0.7341], ["La", 0.3705, 0.4139, 0.4278], ["La", 0.4058, 0.7959, 0.4246], ["O", 0.5311, 0.7924, 0.795], ["O", 0.5426, 0.5587, 0.8754], ["O", 0.8316, 0.8957, 0.0502], ["O", 0.0643, 0.214, 0.3911], ["O", 0.7435, 0.9013, 0.4049], ["La", 0.6768, 0.4926, 0.0081], ["La", 0.0359, 0.9392, 0.3119], ["La", 0.6402, 0.6383, 0.701], ["La", 0.2143, 0.9134, 0.0093], ["La", 0.1886, 0.2031, 0.2203], ["O", 0.238, 0.5416, 0.1388], ["O", 0.8047, 0.4162, 0.1623], ["O", 0.9443, 0.8193, 0.6282], ["O", 0.875, 0.0513, 0.2566], ["O", 0.6124, 0.7894, 0.4973], ["O", 0.1736, 0.3998, 0.9501], ["O", 0.7985, 0.5994, 0.5892], ["O", 0.2068, 0.8107, 0.3793], ["La", 0.4758, 0.0964, 0.0082], ["La", 0.981, 0.3882, 0.0041], ["B", 0.247, 0.4524, 0.204], ["La", 0.1726, 0.3697, 0.7396], ["O", 0.0607, 0.0009, 0.5162], ["O", 0.5753, 0.3135, 0.0067], ["O", 0.8722, 0.3506, 0.501], ["O", 0.1514, 0.7026, 0.7585], ["O", 0.3364, 0.2072, 0.3683], ["O", 0.2236, 0.3639, 0.5453], ["La", 0.7129, 0.8967, 0.883], ["La", 0.5074, 0.1277, 0.4073], ["O", 0.0998, 0.7547, 0.0913], ["La", 0.1705, 0.6119, 0.9562], ["O", 0.3195, 0.4929, 0.8093], ["La", 0.7166, 0.1902, 0.8656], ["La", 0.691, 0.4229, 0.4693], ["O", 0.3276, 0.7369, 0.961], ["O", 0.0221, 0.4674, 0.6636], ["O", 0.3193, 0.3623, 0.1778], ["O", 0.113, 0.0133, 0.1676]]}, "run_times": ["r²SCAN and HSE06 on the channel's crystal in our DFT code (8 atoms): 8 s on 16 vCPUs (Intel Xeon).", "melt, quench and vibrations of the glass with PET-MAD, 6 runs (95 atoms): 831 to 1,087 s each on 4 vCPUs (Intel Xeon).", "r²SCAN relaxation of the glass in our DFT code, 6 runs (95 atoms): 222 to 723 s each on 16 vCPUs (AMD EPYC, Intel Xeon).", "levels of the glass in our DFT code, once with HSE06 and twice with dielectric-dependent PBE0, 6 runs (95 atoms): 248 to 465 s each on 16 vCPUs (AMD EPYC, Intel Xeon).", "melt and quench of the insulator on the channel with PET-MAD, 10 runs (265 atoms): 661 to 1,775 s each on 16 vCPUs (AMD EPYC, Intel Xeon).", "r²SCAN relaxation of the stack in our DFT code, 10 runs (361 atoms): 255 to 713 s each on 16 vCPUs (AMD EPYC, Intel Xeon)."]}